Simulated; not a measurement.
{"formula": "GaSb", "space_group": "F-43m", "property": "the optical frequencies, with the atoms that move in each", "method": {"name": "lattice dynamics at Γ, starting from the crystal as relaxed in RPBE", "program": "our DFT code", "run_in": "RPBE", "as_run": ["Our DFT code calculated the vibrations at Γ by perturbation theory in RPBE, for the relaxed crystal."], "in_general": "The harmonic frequencies at the zone centre of the primitive cell are calculated in the ground state's own method and magnetic order, for a metal or an insulator. They leave out the longitudinal shift, anharmonicity and the rest of the zone, so they can't show that a crystal is stable. Against 15 or more crystals' measurements, r²SCAN's and HSE06's highest frequency was typically 2 or 3% off, more if soft. Our DFT code gives the force constants, or VASP the forces on displaced atoms, from which our own scripts take them. The scripts impose the crystal's symmetry and the acoustic sum rule, and find the modes."}, "notes": ["Our DFT code calculated the vibrations at Γ by perturbation theory in RPBE, for the relaxed crystal."], "values": {"lowest_optical_vibration_at_Γ_in_cm⁻¹": 203, "highest_vibration_at_Γ_without_the_longitudinal_shift_in_cm⁻¹": 203}, "structure": {"cell": {"a": 6.284}, "sites": [["Ga", "4a", 0, 0, 0], ["Sb", "4c", 0.25, 0.25, 0.25]], "relaxed_in": "RPBE", "starting_structure": "a calculated one from the Materials Project"}, "notes_on_the_results": {"notes": ["Optical vibrations at Γ in cm⁻¹: 203 (×3). Its kinetic energy is 64% Ga and 36% Sb.", "Each element's frequency in cm⁻¹, if one of its atoms moved in every primitive cell, all in step, with the other atoms held, as a root mean square over sites and directions: Ga 162 and Sb 123. The root mean square of all the frequencies at Γ, with the three acoustic ones as zero, is 144 cm⁻¹."]}, "run_times": {"this_calculation": ["Our DFT code, RPBE DFPT Γ-point phonons with their ground state (2 atoms, 15×15×15 k-mesh): 69 s on 4 vCPUs (Intel Xeon)."]}}